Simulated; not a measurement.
{"formula": "In2CrZr2Se6", "space_group": "C2/m", "property": "Bader charges", "method": {"name": "r²SCAN+rVV10, with Bader's analysis of the density", "program": "our DFT code", "known_error": "In our tests on over 100 crystals, our DFT code's and VASP's mean charges of an element differed by 0.01 e in the median, and by about 0.3 e at most, in perchlorates, where our DFT code's match a calculation with all the electrons."}, "notes": ["A Bader charge is not an oxidation state: in a salt it's usually smaller, and in an alloy it also counts how the atoms share the space.", "Our own script averages the atoms' charges, and gives any maximum of the density on a bond between two like atoms of a non-metal or metalloid to those atoms.", "The remaining notes are on the crystal's structure and ground state.", "r²SCAN+rVV10 can choose the wrong magnetic order, or give one to a crystal that really has none."], "caution": "The crystal's structure or ground state is in some doubt; see the notes after the results.", "structure": {"cell": {"a": 6.58, "b": 11.399, "c": 7.898, "beta": 106.07}, "sites": [["In", "4g", 0, 0.1672, 0], ["Cr", "2c", 0, 0, 0.5], ["Zr", "4h", 0, 0.3285, 0.5], ["Se", "4i", 0.2574, 0, 0.305], ["Se", "8j", 0.2413, 0.1648, 0.709]], "relaxed_in": "r²SCAN+rVV10", "starting_structure": "a calculated one from the Alexandria database"}, "values": {"mean_charges_e": {"In": 0.7, "Cr": 1.16, "Zr": 1.98, "Se": -1.09}, "mean_basin_volumes_Å3": {"In": 27.2, "Cr": 12.0, "Zr": 13.6, "Se": 31.2}}, "ground_state": {"method": "r²SCAN+rVV10", "program": "our DFT code", "energy_above_hull_meV_per_atom": 59, "magnetic_order": "antiferromagnetic", "kind_of_order_is_decided_in_this_method": false}, "notes_on_the_results": {"notes": ["The remaining notes are on the crystal's structure and ground state.", "The magnetic order is undecided, since the lowest states are too close to rank with confidence.", "Calculated moments can open a gap as narrow as this crystal's in one that is really a metal, as r²SCAN's do in TaSe₂, though a real gap may also be wider."]}, "run_times": {"this_property": ["Our DFT code, r²SCAN+rVV10 single point with Bader charges (22 atoms, 192 k-points, spin-polarised): 92 s on 16 vCPUs (AMD EPYC)."]}}